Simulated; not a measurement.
{"formula": "GdRhI", "space_group": "P-3m1", "property": "band gap", "method": {"name": "HSE06, without phonons or spin–orbit coupling", "program": "dft", "known_error": "In our tests HSE06 left no gap in two magnets that are measured to have one of about 1 eV or more."}, "notes": ["The calculation keeps the crystal's symmetry, so it could miss a gap that needs orbitals or charges to order, or atoms to pair.", "The remaining notes are on the crystal's structure and ground state.", "Without a U, r²SCAN+rVV10 can turn an insulating oxide or halide with moments into a metal."], "caution": "The crystal's structure or ground state is in some doubt; see the notes after the results.", "values": {"band_gap_eV": 0.0}, "structure": {"cell": {"a": 4.27, "c": 11.072}, "sites": [["Gd", "2c", 0, 0, 0.1611], ["Rh", "2d", "1/3", "2/3", 0.0036], ["I", "2d", "1/3", "2/3", 0.6534]], "relaxed_in": "r²SCAN+rVV10", "starting_structure": "a calculated one from the Alexandria database"}, "ground_state": {"method": "r²SCAN+rVV10", "program": "dft", "energy_above_hull_meV_per_atom": 10, "band_gap_eV": 0.0, "band_gap_with_spin_orbit_eV": 0.0, "magnetic_order": "antiferromagnetic", "kind_of_order_is_decided_in_this_method": false}, "notes_on_the_results": {"notes": ["The valence and conduction bands overlap, by at least 0.06 eV.", "The remaining notes are on the crystal's structure and ground state.", "The magnetic order is undecided, since the lowest states are too close to rank with confidence.", "r²SCAN+rVV10 can choose the wrong magnetic order in a metal."]}, "run_times": {"this_property": ["HSE06 single point with band energies (12 atoms, 48 k-points, bands at 3 k-points, spin-polarised): 2.1 min on 32 vCPUs (Intel Xeon).", "PBEsol+U single point (12 atoms, 8 k-points, spin-polarised): 10 s on 4 vCPUs (Intel Xeon).", "HSE06 single point (12 atoms, 48 k-points, spin-polarised): 8.7 min on 32 vCPUs (Intel Xeon).", "Together these used 5.8 vCPU-hours."]}}